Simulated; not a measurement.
{"formula": "K5Na3Mo4O16", "space_group": "P1", "property": "point defect", "of": {"defect": "N on O's site", "site": ["O", "1a", 0.9367, 0.7466, 0.1657]}, "method": {"name": "r²SCAN supercell at one k-point, searched from several starting structures in PBEsol, corrected for its size, and set against HSE06's band edges", "program": "VASP 6.6.1, with our DFT code for the band edges and the permittivity, and pydefect 0.10.1 for the correction", "known_error": "Twenty-four acceptors' levels were 0.26 eV from measured ones on average, and mostly too deep; formation energies were 0.5 eV off for Schottky and Frenkel pairs, nearly all in halides, and a like calculation of neutral oxygen vacancies was 0.8 eV off."}, "notes": ["Charges from +3 to −1 were calculated, in a supercell of 84 atoms whose images lie 10.2 Å apart. There, at one mean-value k-point, away from Γ, VASP relaxed 24 defect structures with PBEsol, and then, with r²SCAN, the best at each charge that the defect held. A relaxation stops, often at its first step in the second functional, once it is predicted to gain under 4 meV more in the first or 8 meV in the second, and that gain is counted. One that runs out of steps may have up to 50 meV left. The size correction (after Kumagai and Oba) uses a static permittivity of 6.0 to 8.2 by axis. Of three sites it is on the one that is lowest at a charge of −1, by 0.07 and 0.21 eV in PBEsol. Its other charges were started only there, and on another site its levels may differ. Of the 16 sites that O has, only three were calculated.", "Only the nearest neighbours are listed, so longer bonds may be left out.", "The remaining notes are on the crystal's structure and ground state.", "In a wide-gap oxide of Ti, V, Nb, Ta, Mo or W, the gap in r²SCAN is typically 0 to 15% below the measured edge of absorption, by our tests."], "caution": "Some of these results are doubtful; see the notes after them.", "structure": {"cell": {"a": 5.924, "b": 5.942, "c": 15.027, "alpha": 90.99, "beta": 89.56, "gamma": 119.13}, "sites": [["K", "1a", 0, 0, 0], ["K", "1a", 0.092, 0.0808, 0.4989], ["K", "1a", 0.4081, 0.7124, 0.1714], ["K", "1a", 0.6388, 0.3052, 0.8316], ["K", "1a", 0.7844, 0.4251, 0.3357], ["Na", "1a", 0.3369, 0.6683, 0.6787], ["Na", "1a", 0.705, 0.3585, 0.082], ["Na", "1a", 0.725, 0.3771, 0.5894], ["Mo", "1a", 0.0089, 1.0139, 0.7227], ["Mo", "1a", 0.0715, 0.0484, 0.2226], ["Mo", "1a", 0.3383, 0.6676, 0.9411], ["Mo", "1a", 0.4262, 0.7346, 0.4535], ["O", "1a", 0.0015, 0.5327, 0.9578], ["O", "1a", 0.0516, 0.1085, 0.8353], ["O", "1a", 0.1559, 0.5929, 0.5263], ["O", "1a", 0.3021, 0.225, 0.6675], ["O", "1a", 0.3169, 0.6342, 0.3435], ["O", "1a", 0.4117, 0.202, 0.2104], ["O", "1a", 0.4311, 0.7103, 0.8283], ["O", "1a", 0.4519, 0.4808, 0.9964], ["O", "1a", 0.4876, 0.973, -0.0041], ["O", "1a", 0.5732, 0.0733, 0.4673], ["O", "1a", 0.6389, 0.6221, 0.4865], ["O", "1a", 0.7585, 0.0526, 0.6735], ["O", "1a", 0.9464, 0.6915, 0.7081], ["O", "1a", 0.9367, 0.7466, 0.1657], ["O", "1a", 0.9529, 0.2314, 0.1678], ["O", "1a", 0.9652, 0.994, 0.3335]], "relaxed_in": "r²SCAN", "starting_structure": "a calculated one from the Materials Project"}, "values": {"stable_charges": null, "transition_levels": null, "formation_energy_with_fermi_level_at_valence_band_top_eV": null, "formation_energy_with_fermi_level_in_mid_gap_eV": null}, "ground_state": {"method": "r²SCAN", "program": "our DFT code", "energy_above_hull_meV_per_atom": 6, "magnetic_order": "none"}, "notes_on_the_results": {"notes": ["The band edges are HSE06's, by our DFT code, 5.9 eV apart. Aligned by the mean electrostatic potential, HSE06's valence-band top lies 0.72 eV below r²SCAN's, and its conduction-band bottom 0.40 eV above r²SCAN's, whose gap is 4.77 eV with the supercell's settings. Unless it is said below, a deep level stays put while those edges move, so its depth changes by that edge's shift.", "The defect's levels aren't settled, since at a charge of +3 and −1 a run didn't finish or didn't settle.", "The study goes on without counting those runs of the defect, so none of the numbers below is settled. As the Fermi level rises through the gap, the defect's charge goes from +2 to 0, then −1. (+2/0) lies 2.24 eV above the valence-band top and 3.64 eV below the conduction-band bottom. It takes more than one electron at once, but there the charge +1 lies 0.01 eV higher, so near that a negative U isn't shown. (0/−1) lies 2.73 eV above the valence-band top and 3.15 eV below the conduction-band bottom.", "At a charge of −1, it has 1 Mo at 1.74 Å, where O had 1 Mo at 1.77 Å. At a charge of 0, with one unpaired electron and 61% of the atoms' spin on one N, it has 1 Mo at 1.83 Å, where O had 1 Mo at 1.77 Å. At a charge of +2, with one unpaired electron and 84% of the atoms' spin on one N and one O, it has 1 O at 1.34 Å and 1 Mo at 1.97 Å, where O had 1 Mo at 1.77 Å, and lies 1.8 Å off the site, and one Mo atom has moved 1.0 Å away from the defect's site.", "Formation energy, not settled: 2.35 eV with the Fermi level in mid-gap (−1.92 eV at the valence-band top and −0.59 eV at the conduction-band bottom), under the conditions of growth that favour the defect most, with chemical potentials, counted from the elements at 0 K, of −1.03 eV for N and −3.56 eV for O, in equilibrium with N₂ gas at 1000 K and 1 bar, solid Na₂MoO₄ from the Materials Project, solid Mo₅N₆ (structure by analogy) and solid Na₄MoO₅. Where the energy is below zero, the defect would form until it had moved the Fermi level. These energies put the crystal 6 meV per atom above its competing phases of other formulas, which is within the functional's error, so it is taken as level with them, which narrows the chemical potentials' range or fixes them.", "At a charge of 0 the defect can capture an electron from the conduction-band bottom, which frees 3.15 eV. Its luminescence isn't settled, since its levels aren't, so these numbers are only for information. The atoms then move, by 2.9 amu^½ Å in mass-weighted distance, and give 0.95 eV to phonons, so the emission peaks at 2.21 eV. Of that relaxation, 0.35 eV is the correction for the cell's size, mostly for the ions' polarisation beyond it. The motion and its forces are only those within the cell. By the forces that set off that motion, the phonons' mean energy is 71 meV, and so the Huang–Rhys factor is 13. That makes the band 0.61 eV wide at half its height in the cold, and 0.65 eV at 300 K. The two states' parabolas cross 1.3 eV up, which is the classical barrier to capture without light. Any error in HSE06's gap passes into these energies.", "At a charge of +3 and −1 at least one starting structure didn't settle, or rearranged the whole cell, and is left out.", "The remaining notes are on the crystal's structure and ground state.", "The crystal's relaxation moved far from the starting structure."]}, "run_times": {"this_property": ["Our DFT code, r²SCAN single point (28 atoms, 24 k-points): 16 s on 16 vCPUs (Intel Xeon).", "Our DFT code, HSE06 single point with band energies (28 atoms, 12 k-points, bands at 3 k-points): 3.5 min on 16 vCPUs (Intel Xeon).", "Our DFT code, r²SCAN single point with band energies (28 atoms, 50 k-points, bands at 4 k-points): 12 s on 16 vCPUs (AMD EPYC).", "Our DFT code, r²SCAN DFPT Γ-point phonons, permittivity and Born charges with their ground state (28 atoms, 24 k-points, further k-points of its own for the field's response): 89 s on 16 vCPUs (AMD EPYC).", "pydefect, finite-size charge corrections, 25 runs: 2 to 3 s each on 4 vCPUs, summing to 57 s.", "Its runs, timed or not, include those on the perfect crystal, and any on an element, but not those behind its hull of competing phases."]}}